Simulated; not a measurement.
{"formula": "Mo2IrB2", "space_group": "Immm", "property": "plasma frequency and Fermi velocity", "method": {"name": "r²SCAN", "program": "The DFT code and BoltzTraP2 26.3.1", "known_error": "In our tests on 28 metals, its plasma frequencies missed the measured ones by 13% in the median and were mostly too high, most of all in the magnets Fe and FeSn, at 1.7 and 2.6 times the measured."}, "notes": ["BoltzTraP2 interpolated the bands from 1586 irreducible k-points. The sums over the Fermi surface are at 300 K, without spin–orbit coupling. The plasma frequency is Drude's, unscreened. All electrons are taken to have one mean free path λ, which isn't calculated. Correlations that make electrons heavier are left out."], "caution": "The crystal's structure or ground state is in some doubt; see the notes after the results.", "values": {"plasma_frequency_eV": 4.77, "rms_fermi_velocity_1e5_m_per_s": 4.71, "resistivity_times_mean_free_path_1e-16_ohm_m2": 10.8, "lowest_plasma_frequency_eV": 4.06, "highest_plasma_frequency_eV": 5.79, "resistivity_times_mean_free_path_along_best_axis_1e-16_ohm_m2": 7.46, "resistivity_times_mean_free_path_along_worst_axis_1e-16_ohm_m2": 14.3}, "structure": {"cell": {"a": 3.237, "b": 4.729, "c": 7.364}, "sites": [["Mo", "4i", 0, 0, 0.3054], ["Ir", "2b", 0, 0.5, 0.5], ["B", "4g", 0, 0.3112, 0]], "relaxed_in": "r²SCAN", "starting_structure": "a guess, made by putting other elements into another crystal's structure, and relaxing or resizing it with learned potentials"}, "ground_state": {"method": "r²SCAN", "program": "dft", "energy_above_hull_meV_per_atom": 49, "magnetic_order": "none"}, "notes_on_the_results": {"notes": ["The plasma frequency is 5.79 eV along b, 4.27 along a and 4.06 along c, with a root mean square of 4.77. On their own k-mesh, these sums have 0.44 states per eV and atom at the Fermi level.", "The resistivity times λ is 7.46 × 10⁻¹⁶ Ω m² along b, 13.5 along a and 14.3 along c, with a harmonic mean of 10.8.", "The remaining notes are on the crystal's structure and ground state.", "Another structure of this formula, a measured one (COD 1510720) in space group Pnnm, lies 6 meV per atom below the crystal."]}, "run_times": {"this_property": ["r²SCAN single point with band energies, 4 runs (5 atoms, 864 k-points): from 13 s (bands at 320 k-points) to 28 s (bands at 537 k-points) on 4 vCPUs (Intel Xeon), summing to 80 s.", "r²SCAN single point with band energies (5 atoms, 864 k-points, bands at 1,586 k-points): 10 s on 16 vCPUs (Intel Xeon).", "BoltzTraP2, band interpolation and Boltzmann transport, 3 runs (5 atoms): from 9 s (3 bands, 244 irreducible k-points) to 20 s (4 bands, 1,586 irreducible k-points) on 4 vCPUs (AMD EPYC), summing to 38 s.", "Together these used 11 vCPU-minutes."]}}